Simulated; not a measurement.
{"formula": "NbRh", "space_group": "P4/mmm", "property": "pair of antisites", "of": {"defect": "Nb and Rh on each other's sites", "charge": 0}, "method": {"name": "r²SCAN supercell, relaxed in a fixed cell", "program": "dft", "known_error": "It wasn't checked against measurement; in seven tests a larger cell changed it by up to 0.34 eV, and may change it by more where the two atoms aren't neighbours or leave their sites."}, "notes": ["Two nearby atoms of unlike elements, from among Nb and Rh, were exchanged in a supercell of 48 atoms that repeats every 9.6 Å, and all atoms were relaxed in the fixed cell."], "values": {"energy_to_exchange_two_nearby_atoms_eV": 1.27}, "structure": {"cell": {"a": 2.849, "c": 3.851}, "sites": [["Nb", "1a", 0, 0, 0], ["Rh", "1d", 0.5, 0.5, 0.5]], "relaxed_in": "r²SCAN", "starting_structure": "a measured one from the Crystallography Open Database"}, "ground_state": {"method": "r²SCAN", "program": "dft", "energy_above_hull_meV_per_atom": 0, "magnetic_order": "none"}, "notes_on_the_results": {"notes": ["The pair is Nb–Rh (2.79 Å), whose exchange takes 1.27 eV.", "The mean distance to the atoms that were nearest to each site goes from 2.81 to 2.76 Å with Rh on Nb's site and from 2.81 to 2.86 Å with Nb on Rh's site.", "A learned potential (PET-OMat) gave DFT its first guess, and found no other low minimum by pushing the atoms around this pair, leaving aside any in which it goes back."]}, "run_times": {"this_property": ["The learned potential PET-OMat, relaxations of a supercell with an antisite pair (48 atoms, 1 defect position): 18 s on 16 vCPUs (AMD EPYC).", "r²SCAN relaxation in a fixed cell, 2 runs (48 atoms, 3×3×3 k-mesh): 5.2 min (5 steps) and 6.4 min (7 steps) on 16 vCPUs (AMD EPYC).", "r²SCAN single point, 3 runs (48 atoms): from 3.2 min (3×3×3 k-mesh, spin-polarised) to 16 min (210 k-points) on 16 vCPUs, summing to 27 min.", "r²SCAN single point, 2 runs (2 atoms): 3 s (648 k-points) and 32 s (5,040 k-points) on 4 vCPUs (AMD EPYC).", "Together these used 10 vCPU-hours.", "Its runs, timed or not, include those on the perfect crystal."]}}